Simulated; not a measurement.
{"formula": "Bi25GaO39", "space_group": "P1", "property": "point defect", "of": {"defect": "interstitial H"}, "method": {"name": "HSE06 supercell at one k-point, with the atoms held where r²SCAN left them after a search in PBEsol, and corrected for its size", "program": "VASP 6.6.1, with our DFT code for the band gap and the permittivities, and pydefect 0.10.1 for the correction", "known_error": "Hydrogen's levels were 0.09 eV from measured ones on average in eight semiconductors, though in wide gaps it came out deep where a shallow state is also seen."}, "notes": ["Charges from +1 to −1 were calculated, in a supercell of 130 atoms whose images lie 10.2 Å apart. There, at one mean-value k-point, away from Γ, VASP relaxed ten defect structures with PBEsol, and then, with r²SCAN, the best at each charge that the defect held. A relaxation stops, often at its first step in the second functional, once it is predicted to gain under 4 meV more in the first or 8 meV in the second, and that gain is counted. One that runs out of steps may have up to 50 meV left. The size correction (after Kumagai and Oba) uses a static permittivity of 38 to 48 by axis.", "But for a few atoms, the crystal's cell is nearly 2 copies of a smaller one. The smaller cell's bands and phonon branches are folded into this one's zone, so a gap may be direct, or a state or mode lie at Γ, only by that folding.", "Only its likeliest places were calculated, so a lower one may have been missed. Only the nearest neighbours are listed, so longer bonds may be left out.", "In such a compound of Bi, HSE06's gap may be too wide as well as too narrow, and the levels' depths err with it.", "The remaining notes are on the crystal's structure and ground state.", "With spin–orbit coupling a gap in r²SCAN is usually too narrow, so it needn't be nearer the real one than the gap without."], "caution": "The crystal's structure or ground state is in some doubt; see the notes after the results.", "structure": {"cell": {"a": 8.879, "b": 8.917, "c": 14.404, "alpha": 90.49, "beta": 90.35, "gamma": 109.78}, "sites": [["Bi", "1a", 0, 0, 0], ["Bi", "1a", -0.0093, 0.3274, 0.5182], ["Bi", "1a", 0.0312, 0.6745, 0.6737], ["Bi", "1a", 0.094, 0.6238, 0.9245], ["Bi", "1a", 0.1637, 0.8296, 0.1884], ["Bi", "1a", 0.2048, 0.1954, 0.3286], ["Bi", "1a", 0.2458, 0.0747, 0.5759], ["Bi", "1a", 0.2575, 0.734, 0.435], ["Bi", "1a", 0.2844, 0.4213, 0.7579], ["Bi", "1a", 0.3459, 0.0473, 0.8391], ["Bi", "1a", 0.3502, 0.3806, 0.0089], ["Bi", "1a", 0.4443, 0.594, 0.237], ["Bi", "1a", 0.4908, 0.8289, 0.6709], ["Bi", "1a", 0.4948, 0.4823, 0.5016], ["Bi", "1a", 0.5032, 0.8379, 0.0175], ["Bi", "1a", 0.5411, 0.1866, 0.167], ["Bi", "1a", 0.593, 0.1214, 0.4161], ["Bi", "1a", 0.6543, 0.3284, 0.6891], ["Bi", "1a", 0.7102, 0.6765, 0.8521], ["Bi", "1a", 0.7547, 0.257, 0.9379], ["Bi", "1a", 0.7982, 0.9295, 0.247], ["Bi", "1a", 0.8206, 0.867, 0.5095], ["Bi", "1a", 0.8438, 0.5477, 0.3373], ["Bi", "1a", 0.9154, 0.0828, 0.7451], ["Bi", "1a", 0.9961, 0.3606, 0.1574], ["Ga", "1a", 0.7668, 0.6047, 0.0902], ["O", "1a", 0.0086, 0.1058, 0.2107], ["O", "1a", 0.0166, 0.6088, 0.4567], ["O", "1a", 0.09, 0.3192, 0.0326], ["O", "1a", 0.1558, 1.0021, 0.7067], ["O", "1a", 0.1846, 0.6669, 0.7815], ["O", "1a", 0.1971, 0.1494, 0.9042], ["O", "1a", 0.211, 0.6635, 0.2725], ["O", "1a", 0.2583, 0.7239, 0.5929], ["O", "1a", 0.2652, 0.8326, 0.9738], ["O", "1a", 0.274, 0.3154, 0.5927], ["O", "1a", 0.2945, 0.357, 0.2209], ["O", "1a", 0.3094, 0.035, 0.2794], ["O", "1a", 0.3195, 0.5284, 0.4202], ["O", "1a", 0.3334, 0.5278, 0.9015], ["O", "1a", 0.3853, 0.6059, 0.0924], ["O", "1a", 0.4484, 0.2858, 0.4044], ["O", "1a", 0.4572, 0.2952, 0.7886], ["O", "1a", 0.4773, 0.9274, 0.148], ["O", "1a", 0.4813, 0.0995, 0.604], ["O", "1a", 0.4893, 0.5909, 0.7082], ["O", "1a", 0.52, 0.1123, 0.9623], ["O", "1a", 0.5749, 0.8025, 0.537], ["O", "1a", 0.652, 0.5077, 0.1947], ["O", "1a", 0.6656, 0.5053, 0.9823], ["O", "1a", 0.6897, 0.6434, 0.404], ["O", "1a", 0.688, 0.1842, 0.2799], ["O", "1a", 0.7022, 0.1613, 0.7723], ["O", "1a", 0.7578, 0.3299, 0.4711], ["O", "1a", 0.7689, 0.2241, 0.0926], ["O", "1a", 0.7829, 0.819, 0.0941], ["O", "1a", 0.7695, 0.8501, 0.7222], ["O", "1a", 0.8127, 0.5292, 0.7844], ["O", "1a", 0.8247, 0.0418, 0.919], ["O", "1a", 0.8202, 0.0214, 0.4028], ["O", "1a", 0.8837, 0.0989, 0.5922], ["O", "1a", 0.9582, 0.7959, 0.2854], ["O", "1a", 0.9575, 0.7942, 0.9038], ["O", "1a", 0.9662, 0.4203, 0.6475], ["O", "1a", 0.972, 0.5912, 0.0987]], "relaxed_in": "r²SCAN", "starting_structure": "a calculated one from the Materials Project"}, "values": {"host_band_gap_eV": 3.42, "stable_charges": [1, -1], "transition_levels": [{"charges": "+1/-1", "above_valence_band_eV": 2.85, "below_conduction_band_eV": 0.57}]}, "ground_state": {"method": "r²SCAN", "program": "our DFT code", "energy_above_hull_meV_per_atom": 3, "magnetic_order": "none"}, "notes_on_the_results": {"notes": ["VASP then ran HSE06 on three of the defect's structures and on the perfect cell, with the atoms held. Those are the states that were stable in r²SCAN or might become so, and the hybrid hasn't tested any other charge. The valence-band top is the perfect cell's highest level, moved by r²SCAN's step from its k-point to the true top, and the gap of 3.4 eV is HSE06's by our DFT code. These values leave out spin–orbit coupling, which narrows the ground state's gap by 0.26 eV.", "As the Fermi level rises through the gap, the defect's charge goes from +1 to −1. (+1/−1) lies 2.85 eV above the valence-band top and 0.57 eV below the conduction-band bottom. It takes more than one electron at once (negative U), and there the charge 0 lies 0.57 eV higher by a hydrogen-like estimate.", "Counting from the valence-band top, the study from r²SCAN's energies, in the same gap, has (+1/−1) at 2.68 eV.", "At a charge of +1, it has 1 O at 0.98 Å. At a charge of −1, it has 4 Bi at 2.36 to 2.63 Å and 2 O at 2.78 to 2.84 Å.", "The remaining notes are on the crystal's structure and ground state.", "The ground state's band edges weren't searched for again with spin–orbit coupling, so its gap with that may be too wide.", "Without spin–orbit coupling, a wide gap in r²SCAN of an oxide of Bi is typically within about 10% of the measured edge of absorption."]}, "run_times": {"this_property": ["Our DFT code, r²SCAN single point (65 atoms, 12 k-points): 31 s on 16 vCPUs (AMD EPYC).", "Our DFT code, HSE06 single point with band energies (65 atoms, 6 k-points, bands at 1 k-point): 9.2 min on 32 vCPUs (AMD EPYC).", "Our DFT code, r²SCAN single point with band energies (65 atoms, 18 k-points, bands at 4 k-points): 32 s on 16 vCPUs (AMD EPYC).", "Our DFT code, r²SCAN DFPT Γ-point phonons, permittivity and Born charges with their ground state (65 atoms, 18 k-points, further k-points of its own for the field's response): 2.3 h on 16 vCPUs (AMD EPYC).", "pydefect, finite-size charge corrections, 12 runs: 2 to 4 s each on 4 vCPUs, summing to 30 s.", "Its runs, timed or not, include those on the perfect crystal, and the semilocal search for the defect's structures."]}}